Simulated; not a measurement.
{"series": "Sn through openings in monolayer GaS", "what_changes": "the opening", "about": "These values are gathered from the members' own records, and the series may have further members that aren't given here. A pair of members is compared in the methods that have both. The methods disagree on it if two put it in opposite orders, each by more than any stated margin, and it's otherwise too close to tell if one is within that margin. Signs are counted likewise. A percentage is null where the mean size is within the margin. Agreement between methods doesn't show that they're right.", "quantities": [{"quantity": "the barrier for one neutral atom to pass through, from where it lands on the upper face (0 where it falls into the opening; a low one can hide a deep trap, as it leaves out the energy to get away), in eV", "methods_and_checks": ["Plane-wave PAW DFT in our DFT code, on a neutral, free-standing sheet. r²SCAN+rVV10 (in TaS₂ and NbS₂, rev-vdW-DF2) relaxed the minima and paths, which the learned potential PET-MAD-S 1.6 proposed, and the other functionals are single points at its structures. The barriers are unchecked, as we found no measured one for a metal's passage through a known opening. Against related measurements, mostly on supported sheets or bulk crystals, r²SCAN+rVV10 missed two of our marks. Taking a top under the free atom's energy plus 0.3 eV as passable, it gave 4 of 5 reported outcomes (3 of them inferred with DFT's help), but not the only one that was blocked, Au at bilayer silica. For K on graphene it gave a binding 46% (0.46 eV) stronger, and a height just over 7% lower, than those on graphite, against marks of 25% and 7%. It met our marks on 6 bond lengths in graphene's holes (1.2% off on average; 4 are EXAFS fits of N-doped carbon powders) and on adatoms' sites and magnetism (5 of 6 right, but not Co's site). The search can miss a lower path or minimum. A second one, with other random starts and twice the effort, moved 5 of 58 random cases' barriers by over 0.1 eV: one down by 0.4 eV (53%), and four up by 8 to 14%. Another learned potential led DFT to a barrier over 0.1 eV lower in 2 of 27 (by 4 to 5%), and to such a deeper minimum in 1 of 28 (by 7% of its binding). Cells about twice as large moved 10 barriers by 0.05 eV on average (1.5% of their mean, but 45% of the smallest), and their binding energies by up to 7%, though the cases that depend most on the k-mesh weren't among them. In 4 cases VASP, on the same structures, differed by up to 0.02 eV in the barrier (at most 8%) and up to 0.13 eV in the binding energy (29% of that one)."], "members": [{"member": "no defect", "note": "In r²SCAN+rVV10 the cell's moment is 2 μB at the upper landing and 0 at the top, so the barrier assumes that the spin changes freely on the way.", "r²SCAN+rVV10": 1.97, "HSE06+rVV10": 1.95, "rev-vdW-DF2": 1.75, "RPBE": 1.67}, {"member": "one S vacancy in the upper face", "note": "On the way from below the atom meets a trap, out of which it has to climb about 2.0 eV in r²SCAN+rVV10, more than the barrier from that side. In r²SCAN+rVV10 the cell's moment is 2 μB at the upper landing and 0 at the top, so the barrier assumes that the spin changes freely on the way.", "r²SCAN+rVV10": 2.91, "HSE06+rVV10": 2.63, "rev-vdW-DF2": 2.35, "RPBE": 2.51}], "agreement": {"margin": 0.1, "all methods": {"on_each_member's_sign": {"agree": 2, "disagree": 0}, "on_each_pair's_order": {"agree": 1, "disagree": 0}}, "HSE06+rVV10 against r²SCAN+rVV10": {"on_each_member's_sign": {"agree": 2, "disagree": 0}, "on_each_pair's_order": {"agree": 1, "disagree": 0}, "mean_difference": -0.15, "mean_absolute_difference_as_percent_of_the_mean_size": 6.1, "mean_absolute_difference_in_changes_between_members_as_percent_of_their_mean_size": 27.7}, "rev-vdW-DF2 against r²SCAN+rVV10": {"on_each_member's_sign": {"agree": 2, "disagree": 0}, "on_each_pair's_order": {"agree": 1, "disagree": 0}, "mean_difference": -0.39, "mean_absolute_difference_as_percent_of_the_mean_size": 16.0, "mean_absolute_difference_in_changes_between_members_as_percent_of_their_mean_size": 36.2}, "RPBE against r²SCAN+rVV10": {"on_each_member's_sign": {"agree": 2, "disagree": 0}, "on_each_pair's_order": {"agree": 1, "disagree": 0}, "mean_difference": -0.35, "mean_absolute_difference_as_percent_of_the_mean_size": 14.3, "mean_absolute_difference_in_changes_between_members_as_percent_of_their_mean_size": 10.6}}}, {"quantity": "the atom's binding energy in the deepest minimum that was found at the opening with the sheet's atoms in their places, from the free atom (positive where it binds), in eV", "methods_and_checks": ["Plane-wave PAW DFT in our DFT code, on a neutral, free-standing sheet. r²SCAN+rVV10 (in TaS₂ and NbS₂, rev-vdW-DF2) relaxed the minima and paths, which the learned potential PET-MAD-S 1.6 proposed, and the other functionals are single points at its structures. The barriers are unchecked, as we found no measured one for a metal's passage through a known opening. Against related measurements, mostly on supported sheets or bulk crystals, r²SCAN+rVV10 missed two of our marks. Taking a top under the free atom's energy plus 0.3 eV as passable, it gave 4 of 5 reported outcomes (3 of them inferred with DFT's help), but not the only one that was blocked, Au at bilayer silica. For K on graphene it gave a binding 46% (0.46 eV) stronger, and a height just over 7% lower, than those on graphite, against marks of 25% and 7%. It met our marks on 6 bond lengths in graphene's holes (1.2% off on average; 4 are EXAFS fits of N-doped carbon powders) and on adatoms' sites and magnetism (5 of 6 right, but not Co's site). The search can miss a lower path or minimum. A second one, with other random starts and twice the effort, moved 5 of 58 random cases' barriers by over 0.1 eV: one down by 0.4 eV (53%), and four up by 8 to 14%. Another learned potential led DFT to a barrier over 0.1 eV lower in 2 of 27 (by 4 to 5%), and to such a deeper minimum in 1 of 28 (by 7% of its binding). Cells about twice as large moved 10 barriers by 0.05 eV on average (1.5% of their mean, but 45% of the smallest), and their binding energies by up to 7%, though the cases that depend most on the k-mesh weren't among them. In 4 cases VASP, on the same structures, differed by up to 0.02 eV in the barrier (at most 8%) and up to 0.13 eV in the binding energy (29% of that one)."], "members": [{"member": "no defect", "r²SCAN+rVV10": 0.82, "HSE06+rVV10": 0.79, "rev-vdW-DF2": 0.86, "RPBE": 0.36}, {"member": "one S vacancy in the upper face", "r²SCAN+rVV10": 2.6, "HSE06+rVV10": 2.6, "rev-vdW-DF2": 2.34, "RPBE": 1.62}], "agreement": {"margin": 0.1, "all methods": {"on_each_member's_sign": {"agree": 2, "disagree": 0}, "on_each_pair's_order": {"agree": 1, "disagree": 0}}, "HSE06+rVV10 against r²SCAN+rVV10": {"on_each_member's_sign": {"agree": 2, "disagree": 0}, "on_each_pair's_order": {"agree": 1, "disagree": 0}, "mean_difference": -0.015, "mean_absolute_difference_as_percent_of_the_mean_size": 0.9, "mean_absolute_difference_in_changes_between_members_as_percent_of_their_mean_size": 1.7}, "rev-vdW-DF2 against r²SCAN+rVV10": {"on_each_member's_sign": {"agree": 2, "disagree": 0}, "on_each_pair's_order": {"agree": 1, "disagree": 0}, "mean_difference": -0.11, "mean_absolute_difference_as_percent_of_the_mean_size": 8.8, "mean_absolute_difference_in_changes_between_members_as_percent_of_their_mean_size": 16.9}, "RPBE against r²SCAN+rVV10": {"on_each_member's_sign": {"agree": 2, "disagree": 0}, "on_each_pair's_order": {"agree": 1, "disagree": 0}, "mean_difference": -0.72, "mean_absolute_difference_as_percent_of_the_mean_size": 42.1, "mean_absolute_difference_in_changes_between_members_as_percent_of_their_mean_size": 29.2}}}]}